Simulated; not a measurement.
{"formula": "LaCe2AcN4", "space_group": "P2/m", "property": "electric field gradients and quadrupole couplings", "method": {"name": "r²SCAN", "program": "dft", "known_error": "In our tests on 74 crystals, none a known magnet or with a U, 83 quadrupole couplings lay typically 10% from the measured ones, but small ones can be far off, and in four salts with nearly degenerate d orbitals Fe's Mössbauer splittings were mostly 1.6 to 3 times too large."}, "notes": ["The gradients are for atoms at rest. Vzz is the tensor's principal value of largest size. A coupling is the size of eQVzz/h, for the isotope's tabulated quadrupole moment Q (Stone, IAEA, INDC(NDS)-0833, 2021). A site's number counts its element's sites in the structure's order.", "Spin–orbit coupling is left out, which can move the gradients at and beside Ce. In our tests it moved some heavy elements' by next to nothing, and Bi's in Bi₂Se₃ by over half.", "We haven't compared a gradient at Ac with measurement, so the known error doesn't cover it.", "The gradients are those of the magnetic state, whose order, uneven filling of the orbitals or slight distortion can give a site a gradient or an asymmetry that the structure's symmetry forbids. Where it makes a site's atoms differ, the largest is given. An NQR line leaves out the hyperfine field of that order, which would split it.", "The remaining notes are on the crystal's structure and ground state.", "r²SCAN leaves the 4f electron of trivalent Ce at the Fermi level, which can make an insulator a metal. A partly filled 4f shell has several states in r²SCAN, and a calculation can end in one that is up to 0.1 eV per atom above the lowest.", "r²SCAN can give a metal moments that are too large, or that the real one lacks, and can choose the wrong order."], "caution": "Some of these results are doubtful; see the notes after them.", "values": {"sites": {"La": {"Vzz_1e21_V_per_m2": -9.1, "asymmetry": 0.45, "isotope": "139La", "quadrupole_coupling_size_MHz": 45.3, "highest_NQR_line_MHz": 9.52}, "Ce1": {"Vzz_1e21_V_per_m2": null}, "Ce2": {"Vzz_1e21_V_per_m2": null}, "Ac": {"Vzz_1e21_V_per_m2": -21.0, "asymmetry": 0.54}, "N1": {"Vzz_1e21_V_per_m2": 0.35, "asymmetry": 0.08, "Vzz_axis": "along its bonds to Ce and La", "isotope": "14N", "quadrupole_coupling_size_MHz": 0.173, "highest_NQR_line_MHz": 0.133}, "N2": {"Vzz_1e21_V_per_m2": -0.32, "asymmetry": 0.47, "Vzz_axis": "along its bonds to Ac and Ce", "isotope": "14N", "quadrupole_coupling_size_MHz": 0.16, "highest_NQR_line_MHz": 0.139}}}, "structure": {"cell": {"a": 6.391, "b": 3.687, "c": 6.434, "beta": 109.33}, "sites": [["La", "1a", 0, 0, 0], ["Ce", "1f", 0, 0.5, 0.5], ["Ce", "1g", 0.5, 0, 0.5], ["Ac", "1e", 0.5, 0.5, 0], ["N", "2m", 0.2353, 0, 0.7238], ["N", "2n", 0.251, 0.5, 0.2707]], "relaxed_in": "r²SCAN", "starting_structure": "a calculated one from the Alexandria database"}, "ground_state": {"method": "r²SCAN", "program": "dft", "energy_above_hull_meV_per_atom": 18, "magnetic_order": "antiferromagnetic", "kind_of_order_is_decided_in_this_method": false}, "notes_on_the_results": {"notes": ["In 10²¹ V/m², Vzz comes out as +7.06 (asymmetry 0.36) at Ce1 and +6.67 (asymmetry 0.37) at Ce2. That isn't given as a value, since the f shell may be partly filled, and this calculation can't be relied on for which of its orbitals are filled.", "By Löwdin's projections, N1's p orbital along the axis of Vzz holds 1.35 electrons, and the two across it 1.36 each on average; N2's p orbital along the axis of Vzz holds 1.37 electrons, and the two across it 1.36 each on average. These counts move charge from anions to cations, so they compare only between sites with like neighbours, and to about 0.03 electron. In our tests an imbalance of under 0.2 electron followed the gradient poorly.", "At La and Ac, a coarser mesh of k-points may change the gradient by up to a quarter, or by 0.04 × 10²¹ V/m² where it is small.", "The remaining notes are on the crystal's structure and ground state.", "The magnetic order is undecided, since the lowest states are too close to rank with confidence."]}, "run_times": {"this_property": ["r²SCAN single point with electric field gradients, 2 runs (16 atoms, spin-polarised): 1.7 min (308 k-points) and 4.9 min (704 k-points) on 16 vCPUs (Intel Xeon).", "r²SCAN single point (16 atoms, 320 k-points, spin-polarised): 2.9 min on 16 vCPUs (Intel Xeon).", "Together these used 2.5 vCPU-hours."]}}